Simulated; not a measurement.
{"material": "Ti on ZnS(110)", "family": "semiconductors under one contact", "design": {"semiconductor": "ZnS", "face": "(110)", "contact": "Ti"}, "name": "Ti on ZnS(110)", "semiconductor": "ZnS", "semiconductor_face": "(110)", "contact": "Ti", "contact_structure": "hcp", "contact_space_group": "P6_3/mmc", "spin": "none, so any magnetic order is left out", "terminating_element": null, "segregated_element": null, "method": "Periodic cells of alternating semiconductor and contact, each with two interfaces and its own orientation of the contact, which takes the strain. The learned potential PET-MAD chose each cell's endings and arrangement. Our DFT code then relaxed all but the semiconductor's middle in r²SCAN (PAW, 480 eV). A barrier joins r²SCAN's Fermi level to the bulk's HSE06 band edges through the electrostatic potential in that middle, with spin–orbit coupling in the valence edge. It and the interface energy are means of the cell's two interfaces. The interface energy is against the bulk semiconductor and the strained contact, whose strain energy is the learned potential's, at the chemical potentials given, which are in the middle of any range that is left free, and against the pure element for any added atoms. That with no reservoir has each cell at the potentials that favour it least, of those that the two crystals allow. A relaxation has settled once its forces are under 0.12 eV/Å and the next step promises under 0.03 eV, or once they are under 0.35 eV/Å and two steps have gained under 0.03 eV.", "check_against_measurements": {"summary": "The calculated electron barriers were compared with 84 published values, for cleanly laid metals and a few silicides on 16 semiconductors, and their difference between two semiconductors under one contact was 0.42 eV off (root mean square), or 0.38 eV without two partly finished cases. Diamond, SiC, GaN and ZnO were then set aside, as their barriers had been 0.6 to 1.2 eV off in separate checks of changing the contact, and on the other eleven it was 0.30 eV off, against 0.58 eV for predicting none, with barriers that were 0.16 eV too low on average, and nearly 0.4 eV on ZnS, ZnTe and CdTe. The difference between two contacts on one III–V crystal was worse than predicting none, and so was that between two nitrides or other such compounds on Si or Ge. On Ge, counting a later comparison, six of the seven contacts that were calculated under 0.35 eV measure 0.49 to 0.60. The ordered alloys, InAs, GaSb, AlSb, AlP, BP, BAs, BeTe, CdSe, the polar faces of CdS, compound contacts on any of these but Si and Ge, hole barriers, interface energies and the effect of changing the face are unchecked.", "properties": {"electron barrier": {"bar": "missed, with an error in a change of 0.42 eV, against a bar of 0.40 and 1.50 for predicting no change, once two partly finished cases are counted", "least_change_taken_as_resolved": "0.45 eV"}}, "failed": {"a barrier's change between two contacts on one III–V crystal": "an error in a change of 0.22 eV, against a bar of 0.40 and 0.17 for predicting no change", "a barrier's change between two nitrides or other such compounds on Si or Ge": "an error in a change of 0.36 eV, against a bar of 0.40 and 0.26 for predicting no change"}}, "notes": ["every interface is clean and at 0 K; the search lets the outer 3 to 4 Å of each crystal mix, which for a reactive metal can take up most or all of the contact, as that may be only 11 Å thick", "the search is short and can miss the lowest arrangement, and the barriers have no image lowering or band bending", "the k-mesh is shifted to leave out the zone's centre, so states at a band's very edge aren't sampled; a negative barrier means that the Fermi level lies in the band, and its size is rough", "VASP supplied the band edges' small steps from the k-mesh to the true extrema, and the spin–orbit shift"], "caution": "Some of these results are doubtful; see the notes after them.", "electron_barrier_eV": 0.61, "hole_barrier_eV": 2.75, "hse06_band_gap_eV": 3.36, "interface_energy_J_per_m2": -1.39, "interface_energy_with_no_reservoir_J_per_m2": -0.32, "values_are": "means over the cells", "cells_without_a_result": 0, "barrier_standard_error_eV": 0.17, "barrier_standard_error_is": "from these cells' scatter", "chemical_potentials_against_the_elements_eV": {"Zn": -0.98, "S": -0.98, "Ti": 0.0}, "cells": [{"contact_face": "(10-10)", "contact_strains_percent": [6.0, -5.2], "area_angstrom2": 41.1, "formula": "S30Ti31Zn24", "electron_barrier_eV": 0.94, "hole_barrier_eV": 2.42, "interface_energy_J_per_m2": -1.67, "rough_electron_barriers_at_the_semiconductors_upper_and_lower_faces_from_the_field_in_its_middle_eV": [0.71, 1.17], "k_mesh": [6, 4, 1], "largest_force_eV_per_angstrom": 0.057, "relaxation_settled": true, "thickest_mixed_layer_angstrom": 2.7, "contact_atoms": 31, "contact_atoms_over_3.6_angstrom_from_the_semiconductors": 15, "structure_from_the_learned_potential": {"lattice_angstrom": [[0.0, 5.388, 0.0], [-7.62, 0.0, 0.0], [0.312, -1.172, 38.363]], "species": ["Ti", "Ti", "Ti", "Ti", "Ti", "Ti", "S", "S", "Ti", "Ti", "Zn", "S", "Ti", "Zn", "S", "S", "S", "Zn", "S", "Zn", "Zn", "Zn", "S", "S", "S", "S", "Zn", "Zn", "S", "S", "Zn", "Zn", "S", "S", "Zn", "Zn", "S", "S", "Zn", "Zn", "S", "S", "Zn", "Zn", "S", "S", "Zn", "Zn", "S", "S", "Zn", "Zn", "S", "S", "Zn", "Zn", "Zn", "S", "Zn", "S", "S", "S", "Ti", "Ti", "Ti", "Ti", "S", "Ti", "Ti", "Ti", "Ti", "Ti", "Ti", "Ti", "Ti", "Ti", "Ti", "Ti", "Ti", "Ti", "Ti", "Ti", "Ti", "Ti", "Ti"], "cartesian_positions_angstrom": [[-3.54, 2.721, -16.58], [-1.227, 4.811, -16.554], [-6.487, 0.866, -16.026], [-6.323, 3.495, -15.876], [-1.215, 1.972, -15.19], [-3.837, 5.645, -15.245], [-2.44, 3.873, -14.745], [-5.751, 4.89, -13.985], [-0.559, 4.941, -13.752], [-4.252, 2.875, -13.665], [-6.842, 2.033, -13.514], [-2.626, 1.021, -13.214], [-1.82, 2.603, -11.745], [-5.811, 2.52, -11.409], [-3.768, 3.827, -11.395], [-0.088, 4.167, -11.41], [-1.914, 1.4, -9.619], [-3.808, 5.376, -9.587], [-5.721, 1.297, -9.463], [-0.035, 5.41, -9.455], [-1.918, 2.704, -7.636], [-5.698, 2.699, -7.602], [-3.802, 4.059, -7.655], [-0.006, 4.027, -7.609], [-5.711, 1.345, -5.711], [-1.908, 1.354, -5.739], [-3.806, -0.003, -5.716], [-0.003, 0.003, -5.704], [-3.81, 4.041, -3.81], [0.0, 4.041, -3.81], [-1.905, 2.694, -3.81], [-5.715, 2.694, -3.81], [-1.905, 1.347, -1.905], [-5.715, 1.347, -1.905], [0.0, 0.0, -1.905], [-3.81, 0.0, -1.905], [0.0, 4.041, 0.0], [-3.81, 4.041, 0.0], [-5.715, 2.694, 0.0], [-1.905, 2.694, 0.0], [-5.715, 1.347, 1.905], [-1.905, 1.347, 1.905], [-3.81, 0.0, 1.905], [0.0, 0.0, 1.905], [-3.81, 4.041, 3.81], [0.0, 4.041, 3.81], [-1.905, 2.694, 3.81], [-5.715, 2.694, 3.81], [-1.884, 1.364, 5.771], [-5.733, 1.352, 5.735], [-0.004, -0.019, 5.726], [-3.803, 0.047, 5.646], [-3.796, 3.99, 7.474], [-0.004, 4.059, 7.696], [-5.726, 2.685, 7.654], [-1.883, 2.685, 7.711], [-3.861, 5.414, 9.197], [-5.692, 1.381, 9.573], [0.012, 5.404, 9.575], [-1.991, 1.415, 9.739], [-4.097, 4.046, 11.082], [-0.402, 4.139, 11.626], [-3.978, 1.602, 11.731], [-0.834, 1.775, 12.024], [-2.619, 4.433, 12.861], [-5.763, 3.434, 12.691], [-6.278, 1.118, 12.823], [0.042, 4.723, 14.028], [-2.359, 1.86, 14.122], [-4.724, 0.56, 14.574], [-7.268, 2.019, 15.024], [-2.176, 4.717, 15.432], [-4.562, 3.289, 15.175], [-6.332, 4.828, 16.613], [-3.262, 1.54, 16.808], [-1.008, 3.294, 17.219], [-0.734, 0.697, 17.611], [-5.88, 2.198, 17.489], [-3.893, 4.281, 17.802], [-7.05, 4.088, 19.342], [-4.982, 0.829, 19.741], [-2.497, 2.266, 19.297], [-2.21, 5.015, 19.896], [-7.671, 1.339, 20.394], [-4.609, 3.585, 20.493]]}, "structure_relaxed_in_r2scan": {"lattice_angstrom": [[0.0, 5.388, 0.0], [-7.62, 0.0, 0.0], [0.079, -1.102, 38.241]], "species": ["Ti", "Ti", "Ti", "Ti", "Ti", "Ti", "S", "S", "Ti", "Ti", "Zn", "S", "Ti", "Zn", "S", "S", "S", "Zn", "S", "Zn", "Zn", "Zn", "S", "S", "S", "S", "Zn", "Zn", "S", "S", "Zn", "Zn", "S", "S", "Zn", "Zn", "S", "S", "Zn", "Zn", "S", "S", "Zn", "Zn", "S", "S", "Zn", "Zn", "S", "S", "Zn", "Zn", "S", "S", "Zn", "Zn", "Zn", "S", "Zn", "S", "S", "S", "Ti", "Ti", "Ti", "Ti", "S", "Ti", "Ti", "Ti", "Ti", "Ti", "Ti", "Ti", "Ti", "Ti", "Ti", "Ti", "Ti", "Ti", "Ti", "Ti", "Ti", "Ti", "Ti"], "cartesian_positions_angstrom": [[-3.431, 2.649, -16.502], [-1.187, 4.667, -16.436], [-6.425, 0.79, -15.956], [-6.24, 3.458, -15.837], [-1.166, 1.885, -15.162], [-3.766, 5.525, -15.234], [-2.355, 3.773, -14.535], [-5.677, 4.833, -13.969], [-0.456, 4.881, -13.688], [-4.253, 2.774, -13.616], [-6.791, 2.03, -13.517], [-2.532, 0.934, -13.167], [-1.864, 2.742, -11.882], [-5.847, 2.494, -11.366], [-3.831, 3.83, -11.361], [-0.042, 4.14, -11.343], [-1.927, 1.43, -9.658], [-3.794, 5.403, -9.566], [-5.738, 1.29, -9.423], [-0.081, 5.442, -9.43], [-1.932, 2.685, -7.676], [-5.712, 2.72, -7.594], [-3.809, 4.061, -7.636], [-0.027, 4.028, -7.592], [-5.72, 1.346, -5.7], [-1.915, 1.359, -5.736], [-3.81, 0.003, -5.72], [-0.015, 0.01, -5.71], [-3.81, 4.041, -3.81], [0.0, 4.041, -3.81], [-1.905, 2.694, -3.81], [-5.715, 2.694, -3.81], [-1.905, 1.347, -1.905], [-5.715, 1.347, -1.905], [0.0, 0.0, -1.905], [-3.81, 0.0, -1.905], [0.0, 4.041, 0.0], [-3.81, 4.041, 0.0], [-5.715, 2.694, 0.0], [-1.905, 2.694, 0.0], [-5.715, 1.347, 1.905], [-1.905, 1.347, 1.905], [-3.81, 0.0, 1.905], [0.0, 0.0, 1.905], [-3.81, 4.041, 3.81], [0.0, 4.041, 3.81], [-1.905, 2.694, 3.81], [-5.715, 2.694, 3.81], [-1.882, 1.367, 5.761], [-5.726, 1.351, 5.721], [-0.002, -0.013, 5.726], [-3.796, 0.051, 5.652], [-3.785, 3.991, 7.47], [0.006, 4.061, 7.68], [-5.716, 2.685, 7.653], [-1.87, 2.685, 7.724], [-3.856, 5.402, 9.215], [-5.687, 1.393, 9.565], [0.026, 5.392, 9.583], [-1.97, 1.414, 9.722], [-4.046, 4.106, 11.118], [-0.364, 4.167, 11.618], [-3.916, 1.604, 11.767], [-0.786, 1.799, 12.022], [-2.623, 4.453, 12.958], [-5.745, 3.476, 12.726], [-6.25, 1.164, 12.832], [0.074, 4.783, 14.02], [-2.326, 1.851, 14.176], [-4.752, 0.574, 14.566], [-7.227, 2.083, 15.025], [-2.099, 4.659, 15.46], [-4.513, 3.327, 15.206], [-6.373, 4.817, 16.651], [-3.321, 1.463, 16.766], [-1.013, 3.247, 17.198], [-0.793, 0.67, 17.591], [-5.902, 2.209, 17.504], [-3.933, 4.307, 17.802], [-7.154, 4.04, 19.345], [-5.06, 0.821, 19.712], [-2.562, 2.261, 19.25], [-2.282, 5.025, 19.878], [-7.741, 1.359, 20.315], [-4.691, 3.564, 20.432]]}}, {"contact_face": "(10-11)", "contact_strains_percent": [4.7, -5.3], "area_angstrom2": 61.6, "formula": "S43Ti46Zn35", "electron_barrier_eV": 0.45, "hole_barrier_eV": 2.91, "interface_energy_J_per_m2": -1.32, "rough_electron_barriers_at_the_semiconductors_upper_and_lower_faces_from_the_field_in_its_middle_eV": [0.66, 0.24], "k_mesh": [4, 4, 1], "largest_force_eV_per_angstrom": 0.082, "relaxation_settled": true, "thickest_mixed_layer_angstrom": 3.0, "contact_atoms": 46, "contact_atoms_over_3.6_angstrom_from_the_semiconductors": 20, "structure_from_the_learned_potential": {"lattice_angstrom": [[3.81, 5.388, 0.0], [-7.62, 5.388, 0.0], [3.739, -1.056, 37.187]], "species": ["Ti", "Ti", "Ti", "Ti", "Ti", "Ti", "Ti", "Ti", "S", "S", "S", "Ti", "Ti", "Ti", "Ti", "Ti", "Ti", "S", "S", "S", "S", "Zn", "S", "Zn", "Zn", "Zn", "Zn", "Zn", "S", "S", "S", "S", "S", "S", "Zn", "Zn", "Zn", "S", "S", "S", "Zn", "Zn", "Zn", "S", "S", "S", "Zn", "Zn", "Zn", "S", "S", "S", "Zn", "Zn", "Zn", "S", "S", "S", "Zn", "Zn", "Zn", "S", "S", "S", "Zn", "Zn", "Zn", "S", "S", "S", "Zn", "Zn", "Zn", "S", "S", "S", "Zn", "Zn", "Zn", "Zn", "Zn", "S", "S", "Zn", "S", "S", "Ti", "Zn", "S", "S", "Zn", "Ti", "S", "Ti", "Ti", "Ti", "Ti", "Ti", "S", "Ti", "Ti", "Ti", "Ti", "Ti", "Ti", "Ti", "Ti", "Ti", "Ti", "Ti", "Ti", "Ti", "Ti", "Ti", "Ti", "Ti", "Ti", "Ti", "Ti", "Ti", "Ti", "Ti", "Ti", "Ti"], "cartesian_positions_angstrom": [[-1.041, 7.018, -14.672], [0.858, 1.715, -14.484], [-2.112, 9.604, -14.964], [-3.748, 7.108, -14.438], [1.894, 6.81, -14.454], [-0.421, 4.304, -14.309], [2.797, 4.151, -13.734], [-3.272, 4.277, -13.739], [-5.339, 5.67, -13.177], [0.257, 7.432, -12.716], [0.846, 3.173, -12.557], [-1.883, 8.765, -12.205], [-1.536, 5.965, -11.958], [1.298, 5.483, -11.84], [0.428, 0.918, -11.726], [-1.415, 3.085, -11.871], [-4.081, 6.968, -11.586], [-4.113, 9.426, -11.312], [-3.39, 4.49, -11.167], [-1.602, 1.519, -9.898], [-2.081, 7.249, -9.87], [-0.275, 4.839, -9.811], [-5.721, 6.73, -9.585], [-3.809, 10.733, -9.244], [-3.702, 5.634, -9.14], [-1.855, 2.631, -7.742], [-5.781, 8.092, -7.65], [-1.862, 8.154, -7.685], [-0.022, 4.067, -7.627], [-3.726, 4.037, -7.554], [-3.841, 9.386, -7.497], [-1.889, 6.773, -5.791], [-5.718, 6.74, -5.746], [-1.916, 1.364, -5.783], [-3.788, 5.42, -5.652], [-7.632, 5.428, -5.641], [-0.007, 5.404, -5.694], [-3.81, 4.041, -3.81], [-3.81, 9.429, -3.81], [0.0, 4.041, -3.81], [-1.905, 8.082, -3.81], [-5.715, 8.082, -3.81], [-1.905, 2.694, -3.81], [-1.905, 6.735, -1.905], [-5.715, 6.735, -1.905], [-1.905, 1.347, -1.905], [-3.81, 5.388, -1.905], [-3.81, 10.776, -1.905], [0.0, 5.388, -1.905], [-3.81, 4.041, 0.0], [-3.81, 9.429, 0.0], [0.0, 4.041, 0.0], [-1.905, 8.082, 0.0], [-5.715, 8.082, 0.0], [-1.905, 2.694, 0.0], [-1.905, 6.735, 1.905], [-5.715, 6.735, 1.905], [-1.905, 1.347, 1.905], [-3.81, 5.388, 1.905], [-7.62, 5.388, 1.905], [0.0, 5.388, 1.905], [-3.81, 4.041, 3.81], [-3.81, 9.429, 3.81], [0.0, 4.041, 3.81], [-1.905, 8.082, 3.81], [-5.715, 8.082, 3.81], [-1.905, 2.694, 3.81], [-1.904, 6.722, 5.716], [-5.707, 6.737, 5.71], [-1.914, 1.352, 5.738], [-3.812, 5.38, 5.718], [-7.618, 5.405, 5.686], [-0.001, 5.372, 5.737], [-3.793, 9.441, 7.586], [-3.82, 4.027, 7.652], [-0.003, 4.03, 7.677], [-5.7, 8.122, 7.572], [-1.913, 2.7, 7.638], [-1.908, 8.059, 7.605], [-3.829, 10.875, 9.407], [-3.838, 5.422, 9.489], [-5.716, 6.766, 9.461], [-1.854, 6.641, 9.503], [0.071, 5.244, 9.659], [1.864, 6.744, 9.56], [-3.837, 9.49, 11.268], [-1.941, 8.204, 11.326], [-5.376, 7.618, 11.582], [-4.042, 4.416, 11.714], [0.023, 4.151, 11.766], [-2.155, 1.9, 11.816], [-2.006, 4.337, 13.264], [-2.235, 6.743, 13.126], [-3.766, 8.665, 13.589], [-4.688, 5.854, 13.752], [0.84, 2.833, 13.783], [-0.563, 8.392, 13.755], [0.204, 5.705, 13.692], [-7.257, 5.698, 14.308], [-1.565, 1.843, 14.386], [2.219, 4.574, 15.691], [-3.422, 4.484, 15.904], [-6.068, 4.221, 15.892], [-2.015, 6.772, 15.55], [-0.634, 4.128, 15.715], [-4.578, 7.263, 16.195], [0.278, 1.587, 16.4], [0.693, 7.026, 16.257], [-0.862, 8.277, 18.156], [-3.498, 8.792, 18.176], [-1.695, 3.141, 18.294], [1.421, 3.12, 18.285], [-0.152, 5.399, 18.062], [-2.884, 5.962, 18.279], [2.668, 5.706, 18.415], [-5.73, 5.65, 18.362], [-1.795, 7.612, 20.814], [-4.589, 7.174, 20.468], [0.884, 6.92, 20.216], [-0.001, 1.961, 20.474], [-1.289, 4.932, 20.403], [-4.086, 4.477, 20.558], [1.444, 4.249, 20.815], [-3.357, 9.938, 20.622]]}, "structure_relaxed_in_r2scan": {"lattice_angstrom": [[3.81, 5.388, 0.0], [-7.62, 5.388, 0.0], [3.82, -1.078, 37.191]], "species": ["Ti", "Ti", "Ti", "Ti", "Ti", "Ti", "Ti", "Ti", "S", "S", "S", "Ti", "Ti", "Ti", "Ti", "Ti", "Ti", "S", "S", "S", "S", "Zn", "S", "Zn", "Zn", "Zn", "Zn", "Zn", "S", "S", "S", "S", "S", "S", "Zn", "Zn", "Zn", "S", "S", "S", "Zn", "Zn", "Zn", "S", "S", "S", "Zn", "Zn", "Zn", "S", "S", "S", "Zn", "Zn", "Zn", "S", "S", "S", "Zn", "Zn", "Zn", "S", "S", "S", "Zn", "Zn", "Zn", "S", "S", "S", "Zn", "Zn", "Zn", "S", "S", "S", "Zn", "Zn", "Zn", "Zn", "Zn", "S", "S", "Zn", "S", "S", "Ti", "Zn", "S", "S", "Zn", "Ti", "S", "Ti", "Ti", "Ti", "Ti", "Ti", "S", "Ti", "Ti", "Ti", "Ti", "Ti", "Ti", "Ti", "Ti", "Ti", "Ti", "Ti", "Ti", "Ti", "Ti", "Ti", "Ti", "Ti", "Ti", "Ti", "Ti", "Ti", "Ti", "Ti", "Ti", "Ti"], "cartesian_positions_angstrom": [[-0.995, 7.046, -14.678], [0.822, 1.698, -14.437], [-2.04, 9.547, -15.018], [-3.711, 7.097, -14.432], [1.935, 6.756, -14.487], [-0.375, 4.304, -14.325], [2.826, 4.1, -13.751], [-3.233, 4.21, -13.79], [-5.367, 5.646, -13.204], [0.309, 7.416, -12.724], [0.875, 3.166, -12.564], [-1.838, 8.733, -12.246], [-1.558, 5.966, -12.021], [1.3, 5.445, -11.85], [0.427, 0.939, -11.666], [-1.367, 3.137, -11.861], [-4.152, 6.963, -11.589], [-4.045, 9.408, -11.312], [-3.435, 4.486, -11.178], [-1.631, 1.545, -9.897], [-2.052, 7.154, -9.792], [-0.324, 5.006, -9.811], [-5.739, 6.709, -9.527], [-3.867, 10.709, -9.252], [-3.724, 5.58, -9.152], [-1.847, 2.628, -7.762], [-5.819, 8.098, -7.652], [-1.879, 8.128, -7.683], [-0.039, 4.116, -7.654], [-3.747, 4.009, -7.53], [-3.859, 9.371, -7.481], [-1.903, 6.767, -5.751], [-5.728, 6.744, -5.728], [-1.913, 1.368, -5.763], [-3.799, 5.416, -5.669], [-7.639, 5.427, -5.652], [-0.012, 5.404, -5.71], [-3.81, 4.041, -3.81], [-3.81, 9.429, -3.81], [0.0, 4.041, -3.81], [-1.905, 8.082, -3.81], [-5.715, 8.082, -3.81], [-1.905, 2.694, -3.81], [-1.905, 6.735, -1.905], [-5.715, 6.735, -1.905], [-1.905, 1.347, -1.905], [-3.81, 5.388, -1.905], [-3.81, 10.776, -1.905], [0.0, 5.388, -1.905], [-3.81, 4.041, 0.0], [-3.81, 9.429, 0.0], [0.0, 4.041, 0.0], [-1.905, 8.082, 0.0], [-5.715, 8.082, 0.0], [-1.905, 2.694, 0.0], [-1.905, 6.735, 1.905], [-5.715, 6.735, 1.905], [-1.905, 1.347, 1.905], [-3.81, 5.388, 1.905], [-7.62, 5.388, 1.905], [0.0, 5.388, 1.905], [-3.81, 4.041, 3.81], [-3.81, 9.429, 3.81], [0.0, 4.041, 3.81], [-1.905, 8.082, 3.81], [-5.715, 8.082, 3.81], [-1.905, 2.694, 3.81], [-1.906, 6.72, 5.701], [-5.71, 6.74, 5.698], [-1.908, 1.361, 5.731], [-3.817, 5.38, 5.728], [-7.619, 5.407, 5.695], [0.007, 5.381, 5.74], [-3.792, 9.438, 7.573], [-3.826, 4.032, 7.642], [0.002, 4.047, 7.656], [-5.703, 8.125, 7.578], [-1.908, 2.711, 7.652], [-1.909, 8.054, 7.605], [-3.842, 10.875, 9.408], [-3.849, 5.407, 9.523], [-5.725, 6.768, 9.442], [-1.874, 6.649, 9.48], [0.071, 5.28, 9.657], [1.869, 6.774, 9.564], [-3.885, 9.512, 11.263], [-1.951, 8.24, 11.311], [-5.437, 7.643, 11.579], [-4.061, 4.437, 11.705], [-0.046, 4.203, 11.731], [-1.943, 1.91, 11.866], [-2.09, 4.37, 13.291], [-2.322, 6.784, 13.087], [-3.825, 8.738, 13.595], [-4.77, 5.879, 13.795], [0.767, 2.854, 13.759], [-0.636, 8.434, 13.757], [0.167, 5.716, 13.687], [-7.35, 5.734, 14.314], [-1.68, 1.907, 14.428], [2.147, 4.587, 15.704], [-3.498, 4.473, 15.888], [-6.185, 4.217, 15.925], [-2.111, 6.767, 15.505], [-0.67, 4.153, 15.729], [-4.61, 7.341, 16.173], [0.289, 1.627, 16.394], [0.539, 6.996, 16.258], [-0.821, 8.241, 18.265], [-3.397, 8.723, 18.249], [-1.755, 3.084, 18.248], [1.485, 3.058, 18.33], [-0.039, 5.27, 18.108], [-2.734, 5.952, 18.265], [2.775, 5.622, 18.355], [-5.623, 5.65, 18.368], [-1.735, 7.516, 20.839], [-4.517, 7.134, 20.498], [0.944, 6.862, 20.191], [0.019, 1.91, 20.388], [-1.21, 4.838, 20.389], [-3.98, 4.445, 20.513], [1.584, 4.209, 20.809], [-3.246, 9.886, 20.618]]}}, {"contact_face": "(10-11)", "contact_strains_percent": [4.7, -5.3], "area_angstrom2": 61.6, "formula": "S42Ti43Zn34", "electron_barrier_eV": 0.42, "hole_barrier_eV": 2.94, "interface_energy_J_per_m2": -1.18, "rough_electron_barriers_at_the_semiconductors_upper_and_lower_faces_from_the_field_in_its_middle_eV": [0.23, 0.62], "k_mesh": [4, 4, 1], "largest_force_eV_per_angstrom": 0.11, "relaxation_settled": true, "thickest_mixed_layer_angstrom": 1.6, "contact_atoms": 43, "contact_atoms_over_3.6_angstrom_from_the_semiconductors": 14, "structure_from_the_learned_potential": {"lattice_angstrom": [[3.81, 5.388, 0.0], [-7.62, 5.388, 0.0], [4.893, 0.829, 35.247]], "species": ["Ti", "Ti", "Ti", "Ti", "Ti", "Ti", "Ti", "Ti", "S", "S", "Ti", "S", "Ti", "Ti", "Ti", "Ti", "Ti", "S", "S", "S", "Zn", "S", "Zn", "Zn", "Zn", "Zn", "Zn", "S", "S", "S", "S", "S", "S", "Zn", "Zn", "Zn", "S", "S", "S", "Zn", "Zn", "Zn", "S", "S", "S", "Zn", "Zn", "Zn", "S", "S", "S", "Zn", "Zn", "Zn", "S", "S", "S", "Zn", "Zn", "Zn", "S", "S", "S", "Zn", "Zn", "Zn", "S", "S", "S", "Zn", "Zn", "Zn", "S", "S", "S", "Zn", "Zn", "Zn", "Zn", "Zn", "Zn", "S", "S", "S", "S", "S", "Ti", "Ti", "Ti", "S", "Ti", "Ti", "Zn", "S", "S", "Ti", "Ti", "Ti", "Ti", "Ti", "Ti", "Ti", "Ti", "Ti", "Ti", "Ti", "Ti", "Ti", "Ti", "Ti", "Ti", "Ti", "Ti", "Ti", "Ti", "Ti", "Ti", "Ti", "Ti"], "cartesian_positions_angstrom": [[0.588, 7.296, -14.45], [1.533, 4.369, -14.156], [-5.071, 7.062, -13.974], [-4.03, 4.457, -13.736], [-0.091, 0.72, -14.263], [-1.22, 3.599, -13.942], [-2.179, 6.474, -14.051], [-3.146, 8.999, -13.556], [-0.142, 5.631, -12.834], [0.424, 2.446, -12.557], [2.116, 6.378, -11.899], [-4.113, 4.482, -11.291], [-6.305, 5.808, -11.678], [-3.507, 6.74, -11.58], [2.339, 3.471, -11.503], [-1.744, 4.39, -11.464], [-0.747, 7.551, -11.522], [-2.926, 8.942, -11.11], [-2.283, 2.348, -10.041], [-5.489, 7.078, -9.691], [0.627, 4.761, -9.806], [-1.726, 6.334, -9.619], [3.245, 5.318, -9.654], [-3.875, 5.547, -9.066], [-1.944, 8.013, -7.705], [-1.898, 2.758, -7.712], [-5.675, 8.149, -7.536], [-3.775, 9.494, -7.665], [0.043, 4.043, -7.599], [-3.884, 4.001, -7.481], [-1.909, 6.735, -5.753], [-5.715, 6.741, -5.716], [-1.896, 1.376, -5.806], [-3.819, 5.422, -5.628], [-7.62, 5.392, -5.711], [0.018, 5.402, -5.706], [-3.81, 4.041, -3.81], [-3.81, 9.429, -3.81], [0.0, 4.041, -3.81], [-1.905, 8.082, -3.81], [-5.715, 8.082, -3.81], [-1.905, 2.694, -3.81], [-1.905, 6.735, -1.905], [-5.715, 6.735, -1.905], [-1.905, 1.347, -1.905], [-3.81, 5.388, -1.905], [-3.81, 10.776, -1.905], [0.0, 5.388, -1.905], [-3.81, 4.041, 0.0], [-3.81, 9.429, 0.0], [0.0, 4.041, 0.0], [-1.905, 8.082, 0.0], [-5.715, 8.082, 0.0], [-1.905, 2.694, 0.0], [-1.905, 6.735, 1.905], [-5.715, 6.735, 1.905], [-1.905, 1.347, 1.905], [-3.81, 5.388, 1.905], [-7.62, 5.388, 1.905], [0.0, 5.388, 1.905], [-3.81, 4.041, 3.81], [-3.81, 9.429, 3.81], [0.0, 4.041, 3.81], [-1.905, 8.082, 3.81], [-5.715, 8.082, 3.81], [-1.905, 2.694, 3.81], [-1.902, 6.761, 5.751], [-5.705, 6.745, 5.76], [-1.919, 1.332, 5.752], [-3.798, 5.402, 5.676], [-7.616, 5.391, 5.711], [-0.016, 5.391, 5.668], [-3.748, 4.061, 7.609], [-0.052, 3.991, 7.544], [-3.814, 9.461, 7.684], [-1.885, 8.192, 7.575], [-5.723, 8.106, 7.654], [-1.919, 2.614, 7.683], [-3.791, 5.661, 9.236], [-0.12, 5.433, 9.295], [-7.532, 5.478, 9.511], [-5.695, 6.847, 9.644], [-1.881, 6.962, 9.63], [1.839, 6.589, 9.71], [-3.768, 4.234, 11.264], [-0.298, 3.834, 11.042], [-1.684, 8.256, 11.857], [-2.153, 2.569, 11.805], [-5.35, 5.853, 12.051], [-3.53, 9.936, 11.978], [-1.95, 5.55, 11.747], [1.646, 4.996, 11.965], [-3.489, 7.203, 13.36], [-0.069, 6.565, 12.737], [1.616, 2.64, 13.026], [-0.128, 1.065, 13.546], [-0.456, 4.161, 13.634], [-2.452, 9.552, 14.419], [-3.495, 4.374, 13.909], [-1.439, 6.677, 14.682], [-5.297, 6.601, 15.031], [1.383, 6.963, 14.564], [2.176, 4.124, 14.815], [3.583, 5.678, 16.362], [-0.949, 3.092, 16.286], [-2.676, 5.186, 16.593], [-3.337, 8.06, 16.474], [0.457, 5.465, 16.659], [-0.3, 8.232, 16.482], [-5.349, 5.042, 17.16], [-6.114, 8.165, 17.197], [1.545, 7.251, 18.544], [-3.322, 4.285, 19.106], [-4.316, 6.893, 18.828], [-5.34, 10.074, 18.91], [-1.357, 6.705, 18.595], [-2.657, 9.052, 19.093], [-7.179, 6.477, 19.039], [-0.429, 4.003, 19.093]]}, "structure_relaxed_in_r2scan": {"lattice_angstrom": [[3.81, 5.388, 0.0], [-7.62, 5.388, 0.0], [4.744, 0.901, 35.177]], "species": ["Ti", "Ti", "Ti", "Ti", "Ti", "Ti", "Ti", "Ti", "S", "S", "Ti", "S", "Ti", "Ti", "Ti", "Ti", "Ti", "S", "S", "S", "Zn", "S", "Zn", "Zn", "Zn", "Zn", "Zn", "S", "S", "S", "S", "S", "S", "Zn", "Zn", "Zn", "S", "S", "S", "Zn", "Zn", "Zn", "S", "S", "S", "Zn", "Zn", "Zn", "S", "S", "S", "Zn", "Zn", "Zn", "S", "S", "S", "Zn", "Zn", "Zn", "S", "S", "S", "Zn", "Zn", "Zn", "S", "S", "S", "Zn", "Zn", "Zn", "S", "S", "S", "Zn", "Zn", "Zn", "Zn", "Zn", "Zn", "S", "S", "S", "S", "S", "Ti", "Ti", "Ti", "S", "Ti", "Ti", "Zn", "S", "S", "Ti", "Ti", "Ti", "Ti", "Ti", "Ti", "Ti", "Ti", "Ti", "Ti", "Ti", "Ti", "Ti", "Ti", "Ti", "Ti", "Ti", "Ti", "Ti", "Ti", "Ti", "Ti", "Ti", "Ti"], "cartesian_positions_angstrom": [[0.603, 7.301, -14.435], [1.525, 4.311, -14.088], [-5.107, 7.077, -13.82], [-4.024, 4.466, -13.79], [-0.052, 0.784, -14.176], [-1.194, 3.594, -13.963], [-2.211, 6.554, -14.05], [-3.188, 9.024, -13.559], [-0.173, 5.638, -12.879], [0.313, 2.459, -12.405], [2.089, 6.317, -11.858], [-3.995, 4.438, -11.348], [-6.294, 5.818, -11.68], [-3.494, 6.724, -11.6], [2.292, 3.458, -11.465], [-1.615, 4.317, -11.422], [-0.796, 7.536, -11.551], [-2.957, 8.955, -11.119], [-2.311, 2.284, -9.962], [-5.549, 7.041, -9.636], [0.668, 4.862, -9.773], [-1.768, 6.367, -9.584], [3.353, 5.32, -9.668], [-3.923, 5.453, -9.154], [-1.954, 7.977, -7.735], [-1.897, 2.776, -7.71], [-5.681, 8.135, -7.536], [-3.779, 9.481, -7.66], [0.048, 4.059, -7.598], [-3.904, 3.996, -7.476], [-1.919, 6.731, -5.734], [-5.721, 6.738, -5.694], [-1.896, 1.383, -5.782], [-3.828, 5.418, -5.65], [-7.628, 5.386, -5.73], [0.016, 5.407, -5.721], [-3.81, 4.041, -3.81], [-3.81, 9.429, -3.81], [0.0, 4.041, -3.81], [-1.905, 8.082, -3.81], [-5.715, 8.082, -3.81], [-1.905, 2.694, -3.81], [-1.905, 6.735, -1.905], [-5.715, 6.735, -1.905], [-1.905, 1.347, -1.905], [-3.81, 5.388, -1.905], [-3.81, 10.776, -1.905], [0.0, 5.388, -1.905], [-3.81, 4.041, 0.0], [-3.81, 9.429, 0.0], [0.0, 4.041, 0.0], [-1.905, 8.082, 0.0], [-5.715, 8.082, 0.0], [-1.905, 2.694, 0.0], [-1.905, 6.735, 1.905], [-5.715, 6.735, 1.905], [-1.905, 1.347, 1.905], [-3.81, 5.388, 1.905], [-7.62, 5.388, 1.905], [0.0, 5.388, 1.905], [-3.81, 4.041, 3.81], [-3.81, 9.429, 3.81], [0.0, 4.041, 3.81], [-1.905, 8.082, 3.81], [-5.715, 8.082, 3.81], [-1.905, 2.694, 3.81], [-1.881, 6.767, 5.731], [-5.688, 6.746, 5.735], [-1.897, 1.336, 5.734], [-3.777, 5.406, 5.687], [-7.598, 5.393, 5.726], [0.005, 5.394, 5.685], [-3.715, 4.068, 7.599], [-0.006, 3.998, 7.54], [-3.778, 9.471, 7.676], [-1.85, 8.193, 7.579], [-5.679, 8.112, 7.648], [-1.876, 2.613, 7.699], [-3.721, 5.666, 9.273], [-0.05, 5.413, 9.343], [-7.479, 5.455, 9.577], [-5.648, 6.843, 9.594], [-1.807, 6.96, 9.576], [1.904, 6.625, 9.667], [-3.761, 4.211, 11.2], [-0.273, 3.863, 11.077], [-1.681, 8.275, 11.832], [-2.12, 2.545, 11.852], [-5.286, 5.883, 12.033], [-3.472, 9.982, 11.982], [-2.027, 5.592, 11.773], [1.727, 5.007, 12.021], [-3.471, 7.242, 13.334], [-0.092, 6.534, 12.724], [1.671, 2.623, 13.005], [-0.13, 1.117, 13.649], [-0.446, 4.158, 13.686], [-2.39, 9.557, 14.458], [-3.478, 4.29, 13.823], [-1.488, 6.595, 14.703], [-5.265, 6.568, 15.004], [1.317, 6.882, 14.581], [2.186, 4.116, 14.782], [3.48, 5.691, 16.406], [-1.08, 3.076, 16.269], [-2.844, 5.18, 16.578], [-3.417, 8.048, 16.416], [0.383, 5.414, 16.608], [-0.475, 8.177, 16.472], [-5.478, 5.029, 17.196], [-6.193, 8.116, 17.134], [1.455, 7.174, 18.478], [-3.449, 4.143, 19.061], [-4.37, 6.826, 18.847], [-5.445, 10.02, 18.808], [-1.398, 6.618, 18.608], [-2.79, 9.019, 19.066], [-7.243, 6.461, 19.092], [-0.531, 3.934, 18.977]]}}], "notes_on_the_results": {"notes": ["in cells 1, 2 and 3 the two interfaces together are rich in the semiconductor's anions, as the search could choose among a face's endings and add atoms; a real contact with fewer to draw on could have another barrier", "in all of its cells the two crystals have mixed, so the interface isn't abrupt: the barrier there is that of the mixed layer found, and not of the contact's own crystal and face, and the interface energy includes the heat of that reaction, as far as this thin cell and short search let it go", "the search could add or remove atoms at the chemical potentials given, as if from a reservoir, and the interface energy includes what that gained; had the two crystals been their only source, with pure elements left over, the same cells would give −0.32 J/m², or less if those elements reacted in turn", "the calculated gap is 0.2 to 0.4 eV narrower than the measured one"]}, "run_times": ["structure search with the learned potential PET-MAD, 8 runs (85 to 216 atoms): 299 to 938 s each on 16 vCPUs (AMD EPYC, Intel Xeon).", "r²SCAN relaxation in our DFT code, 3 runs (85 to 124 atoms): 196 to 346 s each on 16 vCPUs (AMD EPYC, Intel Xeon).", "r²SCAN single point in our DFT code (85 atoms): 307 s on 16 vCPUs (AMD EPYC).", "r²SCAN single point in our DFT code, 2 runs (119 to 124 atoms): 185 to 234 s each on 16 vCPUs (AMD EPYC)."]}